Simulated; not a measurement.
{"formula": "BaLuAgSe3", "space_group": "Cmcm", "property": "band gap", "method": {"name": "HSE06, without phonons or spin–orbit coupling, but for the values that name the coupling", "program": "dft", "known_error": "In our tests on 80 compounds of Cu or Ag, HSE06 missed the measured gap by 0.35 eV on average, and was usually too narrow."}, "notes": ["Coordinates of k are in the reciprocal axes of the conventional cell."], "structure": {"cell": {"a": 4.207, "b": 14.047, "c": 10.558}, "sites": [["Ag", "4c", 0, 0.4665, 0.25], ["Ba", "4c", 0, 0.7508, 0.25], ["Lu", "4a", 0, 0, 0], ["Se", "4c", 0, 0.0773, 0.25], ["Se", "8f", 0, 0.3647, 0.0452]], "relaxed_in": "r²SCAN+rVV10", "starting_structure": "a calculated one, made by putting other elements into a structure from the Materials Project or the Crystallography Open Database and relaxing it with the learned potential PET-OMat"}, "values": {"band_gap_eV": 2.05, "gap_type": "indirect", "valence_top_at": "Γ", "conduction_bottom_at": "zone-boundary point k = (0, 1, 0)", "least_direct_gap_eV": 2.38, "least_direct_gap_at": "zone-boundary point k = (0, 1, 0)", "band_gap_with_spin_orbit_eV": 1.96}, "ground_state": {"method": "r²SCAN+rVV10", "program": "dft", "energy_above_hull_meV_per_atom": 0, "band_gap_eV": 1.58, "magnetic_order": "none"}, "notes_on_the_results": {"notes": ["The gap with spin–orbit coupling is HSE06's, less the 0.09 eV that the coupling takes from the gap in r²SCAN on this structure."]}, "run_times": {"this_property": ["HSE06 single point (12 atoms, 48 k-points): 23 s on 16 vCPUs (AMD EPYC).", "r²SCAN single point, 2 runs (12 atoms): 12 s (48 k-points) and 26 s (144 k-points) on 4 vCPUs (Intel Xeon 6975P-C).", "r²SCAN single point with band energies, 2 runs (12 atoms, 48 k-points): 10 s (bands at 8 k-points) and 21 s (bands at 52 k-points) on 4 vCPUs (AMD EPYC 9R45).", "r²SCAN+SOC single point with band energies (12 atoms, 48 k-points, with a search for the band edges over many further k-points): 22 s on 16 vCPUs (Intel Xeon).", "Together these used 17 vCPU-minutes.", "Of these, the runs added for a study of the band edges with spin–orbit coupling (methods run: r²SCAN, r²SCAN+SOC) used 10 vCPU-minutes.", "A calculation may also rest on runs that weren't added for it."]}}